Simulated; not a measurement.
{"formula": "K2GeTeO6", "space_group": "R3", "property": "relaxed structure and formation energy", "method": {"name": "r²SCAN", "program": "dft", "known_error": "On oxides and halides in our tests, it missed measured formation enthalpies by 0.07 eV per atom and volumes by 1% on average. Its competing phases and elements may have used any of our builds. Put on one zero, their energies agreed within 0.13 meV per atom in nine of ten, but about one magnetic run in fifty ended in another state."}, "notes": ["A learned potential took the relaxation's first steps, and DFT finished it. No distortion of lower symmetry was looked for, except any that an order of spins or orbitals brings, so the crystal may be unstable against one.", "The values with spin–orbit coupling rest on a further run, with no atom moved. All the others leave it out.", "The hull is built from a list of measured and predicted phases of these elements, in the same method. Most of those were relaxed by a learned potential and then loosely by DFT, which in a few left the potential's cell as it was.", "A label such as K1 counts that element's sites, in the structure's order.", "The gap in r²SCAN is typically 20 to 30% too narrow, by our tests."], "structure": {"cell": {"a": 5.188, "c": 18.339}, "sites": [["K", "3a", 0, 0, 0], ["K", "3a", 0, 0, 0.2852], ["Ge", "3a", 0, 0, 0.4776], ["Te", "3a", 0, 0, 0.8069], ["O", "9b", 0.0065, 0.3999, 0.0821], ["O", "9b", 0.0633, 0.7301, 0.5351]], "relaxed_in": "r²SCAN", "before_relaxation": {"source": "a calculated one, made by putting other elements into a structure from the Materials Project or the Crystallography Open Database and relaxing it with the learned potential PET-OMat", "space_group": "R3", "cell": {"a": 5.275, "c": 18.598}, "sites": [["K", "3a", 0, 0, 0], ["K", "3a", 0, 0, 0.2803], ["Ge", "3a", 0, 0, 0.4752], ["Te", "3a", 0, 0, 0.8045], ["O", "9b", 0.0061, 0.4028, 0.0792], ["O", "9b", 0.067, 0.7331, 0.5332]]}}, "values": {"formation_energy_eV_per_atom": -1.653, "energy_above_hull_meV_per_atom": 0, "cohesive_energy_eV_per_atom": 4.14, "band_gap_eV": 3.69, "gap_is_direct": false, "least_direct_gap_eV": 3.86, "density_g_per_cm3": 4.36, "volume_Å3_per_atom": 14.25, "magnetic_order": "none", "formation_energy_with_spin_orbit_eV_per_atom": -1.646, "band_gap_with_spin_orbit_eV": 3.69, "least_direct_gap_with_spin_orbit_eV": 3.86, "dimensions_of_bonding": 3, "is_polar": true, "nearest_neighbours_Å": {"Ge–O": 1.91, "Te–O": 1.94, "K–O": 2.55}, "neighbours": {"K1": "6 O (3 at 2.55 and 3 at 2.89 Å) [3 more O at 3.47 Å]", "K2": "6 O (3 at 2.56 and 3 at 2.85 Å) [3 more O at 3.48 Å]", "Ge": "6 O (3 at 1.91 and 3 at 1.93 Å) [GeO₆ octahedron, angles 79 to 102°]", "Te": "6 O (3 at 1.94 and 3 at 1.95 Å) [TeO₆ octahedron, angles 78 to 102°]", "O1": "1 Ge at 1.93 Å, 1 Te at 1.94 Å (Ge–O–Te 101°) and 2 K at 2.55 and 2.85 Å", "O2": "1 Ge at 1.91 Å, 1 Te at 1.95 Å (Ge–O–Te 102°) and 2 K at 2.56 and 2.89 Å"}, "shortest_distances_of_other_pairs_Å": {"K–K": 3.12, "K–Ge": 3.53}, "lowest_mixture_of_other_formulas": [{"formula": "K2TeO4", "space_group": "C2/c", "share_of_atoms": 0.467, "formation_energy_eV_per_atom": -1.558, "structure_is_from": "our own calculations"}, {"formula": "K2Ge4O9", "space_group": "P-3c1", "share_of_atoms": 0.333, "formation_energy_eV_per_atom": -1.929}, {"formula": "K2GeTe3O12", "space_group": "R-3m", "share_of_atoms": 0.2, "formation_energy_eV_per_atom": -1.415, "structure_is_by_analogy": true}], "energy_above_that_mixture_meV_per_atom": 0}, "notes_on_the_results": {"notes": ["Through its 6 O, Ge shares edges with 3 Te. Through its 6 O, Te shares edges with 3 Ge. That count leaves out K.", "The formation energy is relative to bcc K, diamond Ge, trigonal Te and O₂ molecules.", "Another structure of this formula, one built by analogy with a form of Na₂GeTeO₆, in space group P-31c, lies 4 meV per atom below the crystal, which counts as a tie, and has nearly the same volume.", "The relaxed crystal is itself among the listed phases, one from OQMD.", "No moments survive from a start with parallel spins.", "The band gap is indirect, from a point near k = (0.3, −0.16, 1.03) to Γ. The least direct gap lies at Γ. Here k is in the reciprocal axes of the conventional cell."]}, "run_times": {"relaxation_and_ground_state": ["r²SCAN single point, 3 runs (10 atoms): from 8 s (50 k-points) to 29 s (81 k-points, spin-polarised) on 4 vCPUs (Intel Xeon), summing to 49 s.", "r²SCAN relaxation (10 atoms, 81 k-points, 6 steps): 14 s on 16 vCPUs (Intel Xeon).", "r²SCAN single point with band energies (10 atoms, 81 k-points, bands at 89 k-points): 14 s on 4 vCPUs (Intel Xeon 6975P-C).", "r²SCAN single point with band energies (10 atoms, 81 k-points, bands at 45 k-points): 2 s on one H100 GPU.", "r²SCAN+SOC single point with band energies (10 atoms, 50 k-points, bands at 10 k-points): 10 s on 4 vCPUs (Intel Xeon 6975P-C).", "Together these used 8.6 vCPU-minutes and 2 s of an H100."]}}